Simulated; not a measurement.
{"formula": "C16H20O", "space_group": "P2_1", "property": "band gap", "method": {"name": "HSE06, without phonons or spin–orbit coupling, but for the values that name the coupling", "program": "dft", "known_error": "In our tests on crystals of molecules or rare-gas atoms, HSE06's gap was 2 to 4.6 eV narrower than our G₀W₀'s and 3.8 narrower than one measured band gap, though 0.3 above one edge of absorption."}, "notes": ["HSE06's band edges were sought on its k-mesh, at points where the ground state's bands lie at or near their edges, and where its own levels pointed to a narrower gap. So a place that symmetry doesn't fix is usually taken from those bands, and is only rough.", "Coordinates of k are in the reciprocal axes of the conventional cell."], "structure": {"cell": {"a": 11.522, "b": 4.582, "c": 11.968, "beta": 93}, "sites": [["C", "2a", -0.0034, 0, 0.1609], ["C", "2a", 0.0032, 0.8771, 0.2796], ["C", "2a", 0.1061, 0.9286, 0.1], ["C", "2a", 0.1123, 0.9832, 0.3473], ["C", "2a", 0.1159, 0.8461, 0.4621], ["C", "2a", 0.1986, 0.6754, 0.5024], ["C", "2a", 0.2142, 0.0403, 0.1659], ["C", "2a", 0.222, 0.9226, 0.2853], ["C", "2a", 0.2824, 0.5074, 0.5421], ["C", "2a", 0.3179, 0.4948, 0.8043], ["C", "2a", 0.3272, 0.3409, 0.9043], ["C", "2a", 0.3849, 0.6188, 0.6144], ["C", "2a", 0.3975, 0.4486, 0.7223], ["C", "2a", 0.4156, 0.1368, 0.9229], ["C", "2a", 0.4859, 0.2445, 0.7413], ["C", "2a", 0.4947, 0.0889, 0.8412], ["H", "2a", 0.0062, 0.6378, 0.2756], ["H", "2a", 0.0144, 0.7379, 0.836], ["H", "2a", 0.041, 0.8869, 0.5119], ["H", "2a", 0.0747, 0.4331, 0.6766], ["H", "2a", 0.0804, 0.4139, 0.8852], ["H", "2a", 0.1009, 0.0208, 0.0155], ["H", "2a", 0.1042, 0.221, 0.3581], ["H", "2a", 0.1125, 0.6909, 0.09], ["H", "2a", 0.2115, 0.2798, 0.1683], ["H", "2a", 0.2358, 0.6855, 0.2831], ["H", "2a", 0.25, 0.6571, 0.7904], ["H", "2a", 0.2665, 0.383, 0.9688], ["H", "2a", 0.2796, 0.2734, 0.5257], ["H", "2a", 0.2928, 0.9802, 0.124], ["H", "2a", 0.2975, 0.0149, 0.3319], ["H", "2a", 0.3692, 0.8482, 0.6344], ["H", "2a", 0.4238, 0.016, 1.0007], ["H", "2a", 0.4367, 0.4289, 0.1451], ["H", "2a", 0.4516, 0.7075, 0.3217], ["H", "2a", 0.4972, 0.7795, 0.5128], ["O", "2a", 0.4903, 0.5981, 0.5568]], "relaxed_in": "r²SCAN+rVV10", "starting_structure": "a measured one from the Crystallography Open Database"}, "values": {"band_gap_eV": 4.95, "gap_type": "indirect", "valence_top_at": "zone-boundary point k = (0.5, 0.5, −0.5)", "conduction_bottom_at": "zone-boundary point k = (0.5, 0, −0.5)", "least_direct_gap_eV": 5.29, "least_direct_gap_at": "near k = (0.29, 0.45, 0.16)", "band_gap_with_spin_orbit_eV": 4.95}, "ground_state": {"method": "r²SCAN+rVV10", "program": "dft", "energy_above_hull_meV_per_atom": 156, "band_gap_eV": 4.13, "magnetic_order": "none"}, "notes_on_the_results": {"notes": ["Spin–orbit coupling doesn't change the gap in r²SCAN on this structure, and so is taken not to change HSE06's.", "The remaining notes are on the crystal's structure and ground state.", "Its volume ends 6% smaller than in the measured structure from which it began. The calculation leaves out thermal and zero-point expansion."]}, "run_times": {"this_property": ["HSE06 single point with band energies (74 atoms, 8 k-points, bands at 6 k-points): 73 s on 16 vCPUs (Intel Xeon).", "r²SCAN single point, 2 runs (74 atoms): 16 s (20 k-points) and 47 s (72 k-points) on 16 vCPUs (Intel Xeon).", "r²SCAN single point with band energies, 2 runs (74 atoms, 20 k-points): 43 s (bands at 40 k-points) and 58 s (bands at 54 k-points) on 16 vCPUs (Intel Xeon).", "r²SCAN+SOC single point with band energies (74 atoms, 20 k-points, with a search for the band edges over many further k-points): 2.7 min on 16 vCPUs (Intel Xeon).", "Together these used 1.8 vCPU-hours.", "Of these, the runs added for a study of the band edges with spin–orbit coupling (methods run: r²SCAN, r²SCAN+SOC) used 87 vCPU-minutes.", "A calculation may also rest on runs that weren't added for it."]}}